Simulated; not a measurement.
{"title": "HF breaking the last Si–C back bond of (*CH₂)Si(CH₃)₃, with H₂O as the proton's relay, on α-cristobalite SiO₂(101) with 4.9 single silanols per nm²", "sort": "cleavage of the last back bond", "process": "chemical etching, by neutral molecules or atoms in a vacuum, with no ions, light or solvent", "equation": "(*CH₂)Si(CH₃)₃ + HF(g) + H₂O(g) → *CH₃ + H₂O(g) + SiF(CH₃)₃(g)", "notation": "A star marks an atom that is bound to the rest of the solid, a dot a dangling bond, and (g) one molecule or atom in the gas.", "surface": "α-cristobalite SiO₂(101) with 4.9 single silanols per nm². In place of one OH, a further Si atom with CH₃, CH₃ and CH₃ was bound to the surface through CH₂.", "molecules": ["HF, hydrogen fluoride", "H₂O, water"], "series": [{"series": "A molecule breaks one of a surface atom's bonds (the etchant: HF; the surface: α-cristobalite SiO₂(101) with 4.9 single silanols per nm²; the site: 1; the bond: to *CH₂ (a back bond); the atom's end groups: (CH₃)₃; the atom's bonds to the solid: 1; the added atom: Si through CH₂)", "what_changes": "the proton's relay", "here": "H₂O"}, {"series": "A molecule breaks one of a surface atom's bonds (the etchant: HF; the proton's relay: H₂O; the surface: α-cristobalite SiO₂(101) with 4.9 single silanols per nm²; the site: 1; the bond: to *CH₂ (a back bond); the atom's bonds to the solid: 1; the added atom: Si through CH₂)", "what_changes": "the atom's end groups", "here": "(CH₃)₃"}], "method": {"slab": "The slab was cut from the bulk crystal, with two sheets of tetrahedra. Its lowest layers are held at the bulk's places, and their cut bonds are capped with H. Its top was annealed with the learned potential PET-MAD-S 1.6, and r²SCAN+rVV10 then chose among several forms. For this record DFT relaxed all but the 40 held atoms of the slab's 126 (Si₃₃C₄H₂₆O₆₃), in a periodic cell of 12.86 by 12.86 Å at 99° (1.63 nm²) that is 25 Å high. The cell's sides and the held atoms' places were set beforehand, with our DFT code, another plane-wave PAW code.", "dft": "Plane-wave PAW DFT in VASP 6.6.1, with a cutoff of 500 eV, the Γ point alone, Gaussian smearing of 0.01 eV and a dipole correction. Each gas is one molecule in a box, at the same cutoff. The PAW datasets are VASP's C_GW_new, F_GW_new, H_GW, O_GW_new and Si, whose projectors are applied in real space on slabs. Structures were converged on r²SCAN+rVV10's own forces, to 0.03 eV/Å unless a doubt says otherwise, by our optimiser, in which a learned potential only chooses the next point. Each energy is then a single point from a fresh start, with its total moment held at a whole number. Where a closed shell on a slab had orbitals that polarise easily, or a narrow gap, a start with opposed moments was tried too, and a triplet if that won, if the gap was narrow or, in r²SCAN+rVV10, if one atom had filled and empty levels close together. A molecule with a small gap was tried at other total moments. Other methods began from r²SCAN+rVV10's moments, and on a slab kept an open shell's total. The lowest state is given, and that search can miss a lower one. The values in HSE06-D3(BJ), rev-vdW-DF2 and RPBE are such single points on r²SCAN+rVV10's structures, and not those methods' own minima or saddles. RPBE has no dispersion term, so can put a state that dispersion binds, as it does a large adsorbed molecule, far too high. Short launches in RPBE start each run, seed its spins, and print the charges of r²SCAN+rVV10's orbitals, which they then hold still. Their energies and forces, of which VASP can warn, aren't used. HSE06's exact exchange is on VASP's coarser grid (PRECFOCK = Fast), which by an estimate puts about 1% of such cases off by 0.02 to 0.05 eV, or over 10% of a small value.", "search": "Paths were searched with the potential PET-MAD (PET-MAD-S 1.6, learned from r²SCAN without spin), with D3(BJ) added. From 1 choice of reacting atoms it relaxed 177 poses with the bonds half made, tried to climb from 26 of them to saddles, and drove the bonds from 16 other starts, and found 28 paths, repeats included. 5 of the lowest paths were then tried in DFT. The record gives one that runs downhill from the gas if there is one, and otherwise the lowest, preferring those without side reactions. Each saddle has a negative curvature in DFT, and was followed down on both sides. A lower path, or another reaction altogether, may exist. Any barrier between the gas and the path's start wasn't searched for in DFT. Beside those counts, a second search from 36 new starts, with another learned potential, offered DFT two further paths. The lowest product was also sought by a second search, from new starts. Adsorbed forms were then sought again, by 236 relaxations on PET-MAD, this time also keeping those in which a proton passes to a base. DFT relaxed none of the new forms.", "clusters": "A value “on a cluster” is the slab's in HSE06-D3(BJ), plus the named method's less HSE06-D3(BJ)'s on C4H17FOSi2, which is cut from each structure around the reacting atoms, with H on its 3 cut bonds. A gas is its own cluster. Those runs are PySCF's, all-electron and scalar-relativistic (X2C), with density fitting and no counterpoise correction. The functionals are in x2c-TZVPPall with added diffuse functions, and the VV10 and rVV10 terms are evaluated on densities that were converged without them. CCSD(T) is on restricted Hartree–Fock orbitals in x2c-TZVPPall, with a frozen core, and without the empty natural orbitals that MP2 and HSE06 hardly fill. MP2 adds those orbitals and the step to x2c-QZVPPall with diffuse functions, without extrapolating. Whatever the cluster leaves out, such as most of a molecule's binding by dispersion, stays the hybrid's. As a test of the cut, the change from r²SCAN+rVV10 to HSE06-D3(BJ) in the barrier differs by 0.04 eV between cluster and slab, or 2% of that value. In six steps of deposition, ωB97M-V's values on a cluster lay a mean 0.07 eV (6%) from its values on the whole slab in our DFT code, mostly binding more, and 0.19 eV (25%) for one adsorption.", "zero_point_terms": "They are harmonic, from the vibrations of 13 atoms at and around the reacting bonds, with all the others held. DFT's are from central differences of 0.03 Å, which soften the turning of an X–H, so that a free H₂'s or HF's reads up to about 200i cm⁻¹. None is given for a value whose free molecule isn't wholly among those atoms."}, "known_errors": ["Where 17 saddles from the same search were set against experiments, mostly for small molecules on silicon and metals, r²SCAN+rVV10's energy from the gas was off by 0.38 eV on average (70% of their mean size), and too low in 16. Against seven measured activation energies of eliminations from silanes, halodisilanes and germanes in the gas, r²SCAN+rVV10 with zero-point terms was off by 0.18 eV on average (8%), and missed our mark on the changes between like reactions (0.28 eV off, or about 100% of their mean size). On those molecules ωB97M-V (7%) and CCSD(T) (5%) met our marks. The highest step of one atom's removal didn't predict the measured activation energies of eight whole etches of Si and SiO₂, and missed our mark. Three of those, all by halogens or their atoms, had a stage for which no path to a stable product was found, and the other five were off by 0.8 eV on average (about 80%). These checks, and any counts of repeated searches, are from calculations in our DFT code, another code. The quickest 26 of 28 steps that were searched afresh in both codes had the same sort of outcome, though in one a search found only a part of the path. Their r²SCAN+rVV10 barriers and other energies differed by a mean 0.018 eV (under 2%), and by at most 0.05 eV but for two reaction energies (0.13 and 0.28 eV), whose searches probably found different products. The other 2 weren't compared.", "In a random 44 steps with a whole barrier, a harder search from another seed moved that by a mean 0.04 eV (3%), and lowered no highest saddle by over 0.05 eV, but in two it found only a barrier 0.3 or 0.5 eV (5 or 48%) higher. Of eight with a partial or stray path, it lowered one by 1.05 eV (75% of those barriers' mean). Of 11 with no barrier, it gave a saddle in one. ", "Energies are electronic ones, extrapolated to no smearing, with no zero-point, thermal or entropy terms and no spin–orbit coupling. They hold for this slab and coverage, and the slab's size wasn't varied for this case.", "A lower adsorbed form may still lie nearby. "], "reacting_bonds": {"mechanism_searched": "The reacting Si atom gains F, and the C atom from which it parts gains H. The proton goes by way of H₂O, which takes it and gives up one of its own.", "site_and_mechanism": "by a relay", "bonds_to_form": ["Si112–F127", "O129–H128", "C111–H130"], "bonds_to_break": ["F127–H128", "O129–H130", "Si112–C111"]}, "outcome": "Two saddles were found on the path.", "values": [{"quantity": "barrier", "definition": "The energy of saddle 2 less that of the adsorbed complex. It's the path's largest rise from a minimum to a later saddle. The path itself starts 0.27 eV above the latter, and no barrier between those two was calculated. Each method takes its own largest such value, among the sound states that it calculated, so in CCSD(T) on a cluster and ωB97M-V on a cluster it's from the adsorbed complex to saddle 1.", "eV": {"r²SCAN+rVV10": 1.49, "CCSD(T) on a cluster": 1.88, "HSE06-D3(BJ)": 1.75, "rev-vdW-DF2": 1.51, "RPBE": 1.75, "ωB97M-V on a cluster": 1.73}, "agreement": "The slab's 3 methods with dispersion span 0.26 eV, or 17% of r²SCAN+rVV10's value.", "zero_point_term_to_add_eV": {"r²SCAN+rVV10": -0.03}}, {"quantity": "saddle's energy from the gas", "definition": "The energy of saddle 2 less that of the reactants apart. It's negative where the saddle lies below the gas's level. Each method takes its own largest such value, among the sound states that it calculated, so in CCSD(T) on a cluster and ωB97M-V on a cluster it's from the reactants apart to saddle 1.", "eV": {"r²SCAN+rVV10": 0.03, "CCSD(T) on a cluster": 0.62, "HSE06-D3(BJ)": 0.39, "rev-vdW-DF2": 0.14, "RPBE": 0.91, "ωB97M-V on a cluster": 0.43}, "agreement": "The slab's 3 methods with dispersion agree on the sign, and span 0.36 eV.", "zero_point_term_to_add_eV": {"r²SCAN+rVV10": 0.16}}, {"quantity": "reverse barrier", "definition": "The energy of saddle 2 less that of the path's end. It's the largest such rise on the way back from the path's end. Each method takes its own largest such value, among the sound states that it calculated, so in CCSD(T) on a cluster, RPBE and ωB97M-V on a cluster it's from the path's end to saddle 1.", "eV": {"r²SCAN+rVV10": 2.23, "CCSD(T) on a cluster": 2.61, "HSE06-D3(BJ)": 2.32, "rev-vdW-DF2": 2.13, "RPBE": 2.61, "ωB97M-V on a cluster": 2.47}, "agreement": "The slab's 3 methods with dispersion span 0.19 eV, or 9% of r²SCAN+rVV10's value.", "zero_point_term_to_add_eV": {"r²SCAN+rVV10": 0.0}}, {"quantity": "largest rise", "definition": "Each method's own largest rise from one state to a later one, between the reactants and the products, among the states that it calculated. In r²SCAN+rVV10 it's from the adsorbed complex to saddle 2.", "eV": {"r²SCAN+rVV10": 1.49, "CCSD(T) on a cluster": 1.88, "HSE06-D3(BJ)": 1.75, "rev-vdW-DF2": 1.51, "RPBE": 1.75, "ωB97M-V on a cluster": 1.73}, "agreement": "The slab's 3 methods with dispersion span 0.26 eV, or 17% of r²SCAN+rVV10's value.", "zero_point_term_to_add_eV": {"r²SCAN+rVV10": -0.03}}, {"quantity": "adsorption energy", "definition": "The energy of the adsorbed complex less that of the reactants apart. It's negative where the gas binds, before it reacts. Only places near the reacting sites were searched.", "eV": {"r²SCAN+rVV10": -1.46, "CCSD(T) on a cluster": -1.26, "HSE06-D3(BJ)": -1.36, "rev-vdW-DF2": -1.37, "RPBE": -0.84, "ωB97M-V on a cluster": -1.31}, "agreement": "The slab's 3 methods with dispersion agree on the sign, and span 0.10 eV, or 7% of r²SCAN+rVV10's value. RPBE, without dispersion, has the same sign as r²SCAN+rVV10.", "zero_point_term_to_add_eV": {"r²SCAN+rVV10": 0.19}}, {"quantity": "reaction energy", "definition": "The energy of the products apart less that of the reactants apart. It's negative where the step releases energy. The surface after was relaxed from this path's end, and may not be in its lowest form.", "eV": {"r²SCAN+rVV10": -1.37, "CCSD(T) on a cluster": -1.23, "HSE06-D3(BJ)": -1.14, "rev-vdW-DF2": -1.26, "RPBE": -1.73, "ωB97M-V on a cluster": -1.25}, "agreement": "The slab's 3 methods with dispersion agree on the sign, and span 0.23 eV, or 17% of r²SCAN+rVV10's value. RPBE, without dispersion, has the same sign as r²SCAN+rVV10."}, {"quantity": "reaction energy before anything leaves", "definition": "The energy of the path's end less that of the reactants apart.", "eV": {"r²SCAN+rVV10": -2.2, "CCSD(T) on a cluster": -2.0, "HSE06-D3(BJ)": -1.93, "rev-vdW-DF2": -1.99, "RPBE": -1.69, "ωB97M-V on a cluster": -2.04}, "agreement": "The slab's 3 methods with dispersion agree on the sign, and span 0.27 eV, or 12% of r²SCAN+rVV10's value. RPBE, without dispersion, has the same sign as r²SCAN+rVV10.", "zero_point_term_to_add_eV": {"r²SCAN+rVV10": 0.16}}, {"quantity": "desorption energy of what leaves", "definition": "The energy of the products apart less that of the path's end. It includes the surface's relaxation afterwards, and no barrier to it was searched for.", "eV": {"r²SCAN+rVV10": 0.83, "CCSD(T) on a cluster": 0.77, "HSE06-D3(BJ)": 0.79, "rev-vdW-DF2": 0.73, "RPBE": -0.03, "ωB97M-V on a cluster": 0.79}, "agreement": "The slab's 3 methods with dispersion agree on the sign, and span 0.10 eV, or 12% of r²SCAN+rVV10's value."}], "notes": ["A separate search over sites and conformers found no product of this equation alone that lies more than 0.05 eV below this path's.", "No rate is given, since the barrier or the vibrations that were calculated don't support one."], "states": {"about": "All of these are r²SCAN+rVV10's, unless a key names another method. An atom's number is its place in the cell, and a bonded neighbour is any atom within about 1.3 times the sum of the covalent radii, which at a saddle can be a mere contact. Energies count from the surface before the step, with any arriving gas far away. An imaginary wavenumber is from DFT's curvature along a direction that the optimiser's model gave, so its size is roughly a lower limit. Stiff vibrations are the harmonic ones above 1300 cm⁻¹, of the atoms around the reacting bonds alone. A slab's gap and edges are those of the whole thin slab at its k-points, surface states and underside included, so they aren't the material's own. Where a molecule has no bound empty level, its LUMO is a state of its box. The dipole is the whole cell's, and is positive where its positive end is on top. Bader's charges are from VASP's smooth valence density, in basins that critic2 found, and in tests lay up to 0.23 e from those of our DFT code (about 6% of Si's, and 10% of H's). ", "in_order": [{"state": "the surface before the step", "is": "a minimum", "lengths_Å": {"Si112–C111": 1.89}, "stiff_vibrations_per_cm": [1389, 3020, 3069], "bonded_neighbours_Å": {"C111": "H125 1.10, H126 1.10, Si81 1.83, Si112 1.89", "Si112": "C121 1.87, C113 1.87, C117 1.87, C111 1.89"}, "bader_charges_e": {"C111": -1.43, "Si112": 2.79}, "gap_eV": {"r²SCAN+rVV10": 5.77, "HSE06-D3(BJ)": 6.5}, "band_edges_from_the_vacuum_eV": {"r²SCAN+rVV10": {"highest_filled": -7.14, "lowest_empty": -1.37}, "HSE06-D3(BJ)": {"highest_filled": -7.78, "lowest_empty": -1.28}}, "dipole_e_Å": 0.15, "angles_deg": {"Si112–C111–Si81": 117}}, {"state": "the first arriving gas", "is": "a molecule of HF", "lengths_Å": {"F127–H128": 0.92}, "stiff_vibrations_per_cm": [4055], "bonded_neighbours_Å": {"F127": "H128 0.92", "H128": "F127 0.92"}, "bader_charges_e": {"F127": -0.77, "H128": 0.77}, "homo_lumo_gap_eV": {"r²SCAN+rVV10": 9.72, "HSE06-D3(BJ)": 10.73}}, {"state": "the second arriving gas", "is": "a molecule of H₂O", "lengths_Å": {"O129–H130": 0.96}, "stiff_vibrations_per_cm": [1629, 3778, 3882], "bonded_neighbours_Å": {"O129": "H130 0.96, H131 0.96", "H130": "O129 0.96"}, "bader_charges_e": {"O129": -1.25, "H130": 0.62}, "homo_lumo_gap_eV": {"r²SCAN+rVV10": 7.19, "HSE06-D3(BJ)": 7.95}}, {"state": "the adsorbed complex", "is": "a minimum off the path, the lowest that was found with the gas whole, which may lie at another site", "energy_eV": -1.46, "lengths_Å": {"O129–H128": 1.44, "F127–H128": 1.0, "O129–H130": 0.98, "F127–H102": 1.65, "H130–O97": 1.83}, "stiff_vibrations_per_cm": [1371, 1657, 2630, 3002, 3057, 3506, 3707], "bonded_neighbours_Å": {"O97": "H101 0.97, Si73 1.64", "H102": "O98 0.98", "F127": "H128 1.00", "H128": "F127 1.00", "O129": "H131 0.97, H130 0.98", "H130": "O129 0.98"}, "bader_charges_e": {"O97": -1.49, "H102": 0.72, "F127": -0.81, "H128": 0.76, "O129": -1.29, "H130": 0.68, "sum over the atoms from the gas": -0.01}, "gap_eV": {"r²SCAN+rVV10": 5.82, "HSE06-D3(BJ)": 6.63}, "dipole_e_Å": -0.05}, {"state": "the path's start", "is": "a minimum", "energy_eV": -1.2, "lengths_Å": {"Si112–F127": 4.08, "O129–H128": 1.41, "C111–H130": 3.34, "F127–H128": 1.01, "O129–H130": 0.97, "Si112–C111": 1.9}}, {"state": "saddle 1", "is": "a saddle", "energy_eV": 0.02, "lengths_Å": {"Si112–F127": 3.64, "O129–H128": 1.04, "C111–H130": 1.34, "F127–H128": 1.4, "O129–H130": 1.32, "Si112–C111": 2.0}, "angles_deg": {"H128–F127–Si112": 66, "C111–Si112–F127": 62, "F127–H128–O129": 166, "H130–O129–H128": 93, "O129–H130–C111": 166, "Si112–C111–H130": 85}, "imaginary_wavenumber_per_cm": 912, "stiff_vibrations_per_cm": [1370, 1414, 1526, 1654, 2521, 2978, 3059, 3742], "bonded_neighbours_Å": {"C111": "H125 1.10, H126 1.10, H130 1.34, Si81 1.88, Si112 2.00", "Si112": "C117 1.85, C113 1.85, C121 1.86, C111 2.00", "F127": "none", "H128": "O129 1.04", "O129": "H131 0.97, H128 1.04", "H130": "C111 1.34"}, "bader_charges_e": {"C111": -1.38, "Si112": 2.76, "F127": -0.8, "H128": 0.71, "O129": -1.31, "H130": 0.45}, "gap_eV": {"r²SCAN+rVV10": 6.35, "HSE06-D3(BJ)": 7.25}, "dipole_e_Å": 0.12}, {"state": "intermediate 1", "is": "a minimum", "energy_eV": -0.17, "lengths_Å": {"Si112–F127": 3.55, "O129–H128": 0.99, "C111–H130": 1.12, "F127–H128": 1.67, "O129–H130": 1.96, "Si112–C111": 2.1}}, {"state": "saddle 2", "is": "a saddle", "energy_eV": 0.03, "lengths_Å": {"Si112–F127": 2.5, "O129–H128": 0.98, "C111–H130": 1.11, "F127–H128": 1.79, "O129–H130": 2.18, "Si112–C111": 2.32}, "angles_deg": {"H128–F127–Si112": 98, "C111–Si112–F127": 70, "F127–H128–O129": 156, "H130–O129–H128": 71, "O129–H130–C111": 149, "Si112–C111–H130": 66}, "stiff_vibrations_per_cm": [1375, 1422, 1644, 2885, 3068, 3169, 3555, 3793], "bonded_neighbours_Å": {"C111": "H126 1.09, H125 1.10, H130 1.11, Si81 1.88, Si112 2.32", "Si112": "C117 1.84, C113 1.84, C121 1.86, C111 2.32", "F127": "none", "H128": "O129 0.98", "O129": "H131 0.96, H128 0.98", "H130": "C111 1.11"}, "bader_charges_e": {"C111": -0.93, "Si112": 2.7, "F127": -0.82, "H128": 0.69, "O129": -1.35, "H130": 0.11}, "gap_eV": {"r²SCAN+rVV10": 5.52, "HSE06-D3(BJ)": 6.72}, "dipole_e_Å": 0.43}, {"state": "the path's end", "is": "a minimum", "energy_eV": -2.2, "lengths_Å": {"Si112–F127": 1.65, "O129–H128": 0.97, "C111–H130": 1.09, "F127–H128": 3.15, "O129–H130": 2.91, "Si112–C111": 4.12}, "stiff_vibrations_per_cm": [1433, 1444, 1652, 3029, 3107, 3136, 3731, 3813], "bonded_neighbours_Å": {"C111": "H130 1.09, H125 1.09, H126 1.09, Si81 1.83", "Si112": "F127 1.65, C113 1.85, C121 1.85, C117 1.85", "F127": "Si112 1.65", "H128": "O129 0.97", "O129": "H131 0.97, H128 0.97", "H130": "C111 1.09"}, "bader_charges_e": {"C111": -0.71, "Si112": 2.9, "F127": -0.87, "H128": 0.64, "O129": -1.29, "H130": 0.04}, "gap_eV": {"r²SCAN+rVV10": 6.07, "HSE06-D3(BJ)": 7.21}, "dipole_e_Å": 0.43}, {"state": "the surface after the step", "is": "a minimum", "lengths_Å": {"C111–H130": 1.09}, "stiff_vibrations_per_cm": [1433, 1442, 3028, 3111, 3118], "bonded_neighbours_Å": {"C111": "H125 1.09, H130 1.09, H126 1.09, Si81 1.83", "H130": "C111 1.09"}, "bader_charges_e": {"C111": -0.71, "H130": -0.05}, "gap_eV": {"r²SCAN+rVV10": 6.63, "HSE06-D3(BJ)": 7.56}, "band_edges_from_the_vacuum_eV": {"r²SCAN+rVV10": {"highest_filled": -7.98, "lowest_empty": -1.35}, "HSE06-D3(BJ)": {"highest_filled": -8.83, "lowest_empty": -1.27}}, "dipole_e_Å": 0.14}, {"state": "the first leaving gas", "is": "a molecule of H₂O", "lengths_Å": {"O129–H128": 0.96}, "stiff_vibrations_per_cm": [1637, 3781, 3885], "bonded_neighbours_Å": {"H128": "O129 0.96", "O129": "H128 0.96, H131 0.96"}, "bader_charges_e": {"H128": 0.62, "O129": -1.22}, "homo_lumo_gap_eV": {"r²SCAN+rVV10": 7.19, "HSE06-D3(BJ)": 7.95}}, {"state": "the second leaving gas", "is": "a molecule of SiC₃H₉F", "lengths_Å": {"Si112–F127": 1.61}, "bonded_neighbours_Å": {"Si112": "F127 1.61, C113 1.86, C117 1.86, C121 1.86", "F127": "Si112 1.61"}, "bader_charges_e": {"Si112": 2.92, "F127": -0.86}, "homo_lumo_gap_eV": {"r²SCAN+rVV10": 7.29, "HSE06-D3(BJ)": 7.62}}]}, "structures": {"about": "Positions in Å of the reacting groups and the atoms that hold them, with the vacuum along +z. The minima and saddles are r²SCAN+rVV10's. The slab is periodic in its plane, so two bonded atoms may be printed a cell apart.", "the path's start": "Si81 5.11 12.31 12.85; C111 5.05 11.50 14.49; Si112 6.35 11.83 15.82; C113 6.29 13.60 16.45; H114 6.65 14.32 15.71; H115 5.29 13.92 16.78; H116 6.96 13.68 17.31; C117 5.95 10.68 17.24; H118 5.99 9.63 16.92; H119 6.67 10.80 18.06; H120 4.95 10.87 17.64; C121 8.09 11.52 15.24; H122 8.80 11.97 15.94; H123 8.32 10.45 15.20; H124 8.29 11.95 14.25; H125 4.08 11.71 14.97; H126 5.04 10.41 14.32; F127 2.59 13.34 15.37; H128 3.30 14.04 15.16; O129 4.15 15.12 14.83; H130 4.99 14.84 14.45; H131 3.71 15.66 14.14", "saddle 1": "Si81 5.09 12.36 12.73; C111 4.87 11.52 14.40; Si112 4.91 11.06 16.35; C113 4.42 12.41 17.51; H114 5.11 13.26 17.51; H115 3.41 12.78 17.30; H116 4.41 11.97 18.51; C117 3.71 9.65 16.46; H118 3.99 8.82 15.79; H119 3.68 9.27 17.48; H120 2.71 9.98 16.19; C121 6.68 10.56 16.64; H122 6.82 10.26 17.68; H123 7.00 9.72 16.01; H124 7.37 11.40 16.45; H125 3.92 11.01 14.19; H126 5.71 10.84 14.25; F127 2.20 13.16 15.14; H128 3.44 13.80 15.16; O129 4.46 14.03 15.13; H130 4.81 12.80 14.82; H131 4.59 14.63 14.38", "saddle 2": "Si81 5.09 12.34 12.76; C111 4.88 11.58 14.47; Si112 3.93 11.43 16.57; C113 3.93 13.00 17.53; H114 4.67 13.71 17.16; H115 2.95 13.48 17.50; H116 4.19 12.75 18.57; C117 2.42 10.36 16.54; H118 2.46 9.62 15.74; H119 2.42 9.81 17.49; H120 1.50 10.93 16.44; C121 5.37 10.37 17.11; H122 5.20 10.09 18.16; H123 5.45 9.45 16.53; H124 6.32 10.90 17.07; H125 3.97 10.98 14.37; H126 5.76 10.98 14.68; F127 2.51 12.87 15.11; H128 3.65 14.25 14.96; O129 4.51 14.70 14.98; H130 4.83 12.54 15.02; H131 4.51 15.27 14.20", "the path's end": "Si81 5.10 12.31 12.82; C111 5.01 11.53 14.48; Si112 2.22 13.01 17.12; C113 2.22 14.80 17.59; H114 3.14 15.27 17.25; H115 1.38 15.33 17.13; H116 2.14 14.92 18.68; C117 0.59 12.17 17.34; H118 0.61 11.16 16.94; H119 0.32 12.11 18.40; H120 -0.21 12.72 16.83; C121 3.63 12.06 17.84; H122 3.49 11.94 18.92; H123 3.70 11.06 17.40; H124 4.58 12.57 17.69; H125 4.19 10.81 14.56; H126 5.94 10.99 14.67; F127 2.46 13.01 15.48; H128 4.30 15.22 14.20; O129 4.69 15.21 15.09; H130 4.90 12.31 15.24; H131 5.37 15.89 15.04"}, "run_times": ["relaxations with the learned potential PET-MAD and D3(BJ) (126 atoms): 191 s on 8 vCPUs (AMD EPYC).", "search for the step's paths with the learned potential PET-MAD and D3(BJ) (131 atoms): 6,895 s on 16 vCPUs (AMD EPYC).", "starts for a second search with the learned potential PET-MAD and D3(BJ) (131 atoms): 452 s on 8 vCPUs (AMD EPYC).", "searches for saddles and their ends with a learned potential, and not DFT (131 atoms): 180 s on one shared H100.", "single points on a second search's paths with the learned potential PET-MAD and D3(BJ) (131 atoms): 337 s on 4 vCPUs (Intel Xeon).", "search for the lowest product with the learned potential PET-MAD and D3(BJ), 2 runs (128 to 131 atoms): 440 to 444 s each on 16 vCPUs (AMD EPYC, Intel Xeon).", "first guesses at the step's saddles with the learned potential PET-MAD and D3(BJ) (128 atoms): 361 s on 16 vCPUs (Intel Xeon).", "relaxations with a learned potential, and not DFT (114 atoms): 23 s on one shared H100.", "checks of the proposed structures with the learned potential PET-MAD and D3(BJ) (128 atoms): 55 s on 8 vCPUs (AMD EPYC).", "search for adsorbed complexes with the learned potential PET-MAD and D3(BJ), 2 runs (131 atoms): 1,076 to 1,249 s each on 16 vCPUs (AMD EPYC).", "single points of a molecule or a capped cluster in HSE06-D3(BJ), ωB97M-V, r²SCAN+rVV10, in a triple-zeta basis, in PySCF, 10 runs (2 to 25 atoms): 10 to 187 s each on 8 vCPUs (AMD EPYC, Intel Xeon).", "CCSD(T) of a molecule or a capped cluster in a triple-zeta basis, with MP2 in a quadruple-zeta one, in PySCF, 6 runs (2 to 20 atoms): 6 to 244 s each on 8 vCPUs (AMD EPYC, Intel Xeon).", "CCSD(T) of a molecule or a capped cluster in a triple-zeta basis, with MP2 in a quadruple-zeta one, in PySCF, 4 runs (25 atoms): 557 to 931 s each on 16 vCPUs (AMD EPYC)."]}